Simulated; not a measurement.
{"formula": "Ca4Pd3Au", "space_group": "P4/mmm", "property": "optical response and colour of a metal", "method": {"name": "r²SCAN", "program": "dft", "known_error": "In our tests on 21 metals, its reflectance near 633 nm missed the measured one by 4 percentage points in the median, but by 19 to 28 in copper, TiN and AuAl₂, and in an earlier test by 38 in VN."}, "notes": ["The spectrum is that of independent particles, without local fields or spin–orbit coupling. The free electrons' damping isn't calculated, but taken as 0.1 eV. The transitions between bands are smeared by 0.1 eV, and their lifetimes, which would smooth peaks and dips, are left out.", "A reflectance is a flat surface's at normal incidence, and the colour is that of its mirror reflection in daylight. They and ε are means over polarisations. The film is free-standing and has that mean ε, and the sunlight is AM1.5G. The sphere is far smaller than the wavelength, and a value for a range is a mean over photon energy.", "The lowest plasmon is taken as the first energy at which ε₁ rises through zero with an ε₂ under 2, or under 5 if that zero is sharp. The strongest peak of energy loss can lie far higher. Over 8 eV ε₁ often grazes zero, so the plasmon can be many eV wide, and another zero could have counted. Its energy hasn't been tested against measurement."], "values": {"unscreened_plasma_energy_of_free_electrons_eV": 4.63, "polarisation_of_plasmon_and_onset": "none, as they are those of the mean ε", "lowest_plasmon_eV": 10.08, "interband_onset_eV": null, "reflectance_percent": {"450 nm": 54, "550 nm": 66, "633 nm": 74, "650 nm": 75}, "permittivity_at_633_nm": {"ε1": -12, "ε2": 8.5}, "interband_ε2": {"0.5 eV": 30, "0.75 eV": 35, "1 eV": 54, "1.25 eV": 35, "1.5 eV": 20, "2 eV": 7.8, "3 eV": 4.6, "5 eV": 3.9}, "plasmonic_quality_−ε1/ε2_at_633_nm": 1.4, "colour_CIELAB": {"L*": 85, "a*": 3, "b*": 11, "C*": 11}, "sunlight_absorbed_by_an_opaque_piece_percent": 31, "daylight_through_a_10_nm_film_percent": 46, "width_of_hyperbolic_range_eV": 0.0, "absorption_of_a_small_sphere_in_water_um2_per_um3": {"400 to 700 nm": 37, "700 to 1350 nm": 3.7}, "mean_interband_ε2_from_800_to_2500_nm": 37}, "structure": {"cell": {"a": 5, "c": 7.056}, "sites": [["Ca", "4i", 0, 0.5, 0.2446], ["Pd", "1a", 0, 0, 0], ["Pd", "1b", 0, 0, 0.5], ["Pd", "1c", 0.5, 0.5, 0], ["Au", "1d", 0.5, 0.5, 0.5]], "relaxed_in": "r²SCAN", "starting_structure": "a calculated one from the Alexandria database"}, "ground_state": {"method": "r²SCAN", "program": "dft", "energy_above_hull_meV_per_atom": 20, "magnetic_order": "none"}, "notes_on_the_results": {"notes": ["The mean ε₁ first rises through zero at 0.76 eV, but with an ε₂ of 40 that is too damped to count as a plasmon. The lowest zero that is sharp, or has little loss, is the plasmon at 10.08 eV.", "Up to 8 eV, the mean ε₂ of the transitions between bands has local peaks of 56 at 1.0 eV and 5.5 at 6.0 eV. It is already over 1 at 0.3 eV, the lowest energy that is looked at, so no onset is given. A clear window, in which it stays under 1 just above the plasmon, is looked for only where the plasmon lies under 5 eV.", "Between 0.5 and 5 eV, a small sphere of it in water absorbs with its most prominent peak at 3.37 eV, where its cross-section for each volume is 80 μm² per μm³ and ε is −2.0 + 3.8i. The sphere's plasmon needs ε₁ near −3.5 and a small ε₂.", "From 6.20 eV to 6.52 eV, ε₁ is negative for one polarisation and positive for another, and that is the widest of several such stretches. But to count as hyperbolic it has to be larger in size than ε₂ in both, and no such range is 0.05 eV wide. Within that stretch it comes nearest at 6.30 eV, where ε is −0.14 + 5.0i across c and 0.16 + 5.2i along c.", "The remaining notes are on the crystal's structure and ground state.", "The crystal lies 20 meV per atom above another structure of this formula, one built by analogy with a form of Ca₄Pd₃Cu, in space group Pmm2."]}, "run_times": {"this_property": ["r²SCAN single point with independent-particle optics (8 atoms, 360 k-points, 180-point k-mesh for the optics, 146 bands, k·p interpolation between the k-points): 68 s on 4 vCPUs (AMD EPYC)."]}}